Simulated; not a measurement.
{"formula": "Cu2MgGeTe4", "space_group": "I-42m", "property": "point defect", "of": {"defect": "Cu on Mg's site"}, "method": {"name": "r²SCAN+rVV10 supercell at one k-point, searched from several starting structures in PBEsol, corrected for its size, and set against HSE06's band edges", "program": "VASP 6.6.1, with our DFT code for the band edges and the permittivity, and pydefect 0.10.1 for the correction", "known_error": "This sort of defect wasn't checked systematically, but donors' levels deeper than 0.1 eV were 0.4 eV from measured ones on average, and anion vacancies' 0.6 eV; formation energies were 0.5 eV off for Schottky and Frenkel pairs, nearly all in halides, and a like calculation of neutral oxygen vacancies was 0.8 eV off."}, "notes": ["Where Cu has a partly filled d or f shell, its levels are less sure, since r²SCAN misplaces such a shell.", "Only the nearest neighbours are listed, so longer bonds may be left out.", "The remaining notes are on the crystal's structure and ground state.", "The ground state's two gaps alone don't show whether spin–orbit coupling has inverted the bands.", "r²SCAN+rVV10 puts Cu's and Ag's filled d levels too high, so such a compound's gap is typically 0.6 to 1.1 eV too narrow, and can close.", "With spin–orbit coupling a gap in r²SCAN+rVV10 is usually too narrow, unless the bands are inverted, so it needn't be nearer the real one than the gap without."], "caution": "Some of these results are doubtful; see the notes after them.", "structure": {"cell": {"a": 6.142, "c": 11.887}, "sites": [["Cu", "4d", 0, 0.5, 0.25], ["Mg", "2a", 0, 0, 0], ["Ge", "2b", 0, 0, 0.5], ["Te", "8i", 0.2379, 0.2379, 0.3636]], "relaxed_in": "r²SCAN+rVV10", "starting_structure": "a calculated one from the Alexandria database"}, "values": {"host_band_gap_eV": 0.88, "stable_charges": [0, -1], "transition_levels": [{"charges": "0/-1", "above_valence_band_eV": 0.05, "below_conduction_band_eV": 0.83, "kind": "shallow acceptor"}], "formation_energy_with_fermi_level_at_valence_band_top_eV": {"0": 0.38, "-1": 0.42}, "formation_energy_with_fermi_level_in_mid_gap_eV": -0.02, "growth_for_these_energies": {"favours_the_defect": "most", "chemical_potentials_from_elements_at_0_K_eV": {"Cu": -0.13, "Mg": -1.92}, "in_equilibrium_with": ["the phases into which the crystal would decompose, in its place", "solid GeTe from Alexandria", "solid MgTe from the Materials Project", "solid Cu₃GeTe₄ (structure by analogy)"]}}, "ground_state": {"method": "r²SCAN+rVV10", "program": "our DFT code", "energy_above_hull_meV_per_atom": 31, "magnetic_order": "none"}, "notes_on_the_results": {"notes": ["Charges from +1 to −3 were calculated, in a supercell of 48 atoms whose images lie 11.4 Å apart. There, at one mean-value k-point, away from Γ, VASP relaxed 15 defect structures with PBEsol, and then, with r²SCAN+rVV10, the best at each charge that the defect held. A relaxation stops, often at its first step in the second functional, once it is predicted to gain under 4 meV more in the first or 8 meV in the second, and that gain is counted. One that runs out of steps may have up to 50 meV left. The size correction (after Kumagai and Oba) uses a static permittivity of 11.1 to 12.3 by axis, from our DFT code's perturbation theory with r²SCAN. That functional gives this crystal a direct gap of only 0.43 eV, so the permittivity is a rough one, from a coarse k-mesh that avoids the points of high symmetry.", "Aligned by the mean electrostatic potential, HSE06's valence-band top lies 0.41 eV below r²SCAN+rVV10's, and its conduction-band bottom 0.10 eV above r²SCAN+rVV10's, whose gap is 0.36 eV with the supercell's settings. These values leave out spin–orbit coupling, which narrows the ground state's gap by 0.15 eV. Unless it is said below, a deep level stays put while those edges move, so its depth changes by that edge's shift.", "The level (0/−1) is shallow: no deeper state of its hole was found by a search that began in PBEsol, and a hydrogen-like model with a calculated band mass of 0.45 free-electron masses binds it by roughly 0.046 eV.", "At a charge of −1, it has 4 Te at 2.60 Å, where Mg had 4 Te at 2.79 Å.", "These energies put the crystal 31 meV per atom above its competing phases of other formulas, so it is taken as level with them, which narrows the chemical potentials' range or fixes them.", "With the Fermi level less than 0.46 eV below the conduction-band bottom its energy is below zero, so it would form until it had pushed the Fermi level back."]}, "run_times": {"this_property": ["Our DFT code, r²SCAN single point, 2 runs (8 atoms): 12 s (75 k-points) and 17 s (200 k-points) on 4 vCPUs (Intel Xeon 6975P-C).", "Our DFT code, r²SCAN single point with band energies, 3 runs (8 atoms): from 18 s (75 k-points, bands at 4 k-points) to 72 s (5×5×5 k-mesh, bands at 70 k-points) on 4 vCPUs, summing to 1.9 min.", "Our DFT code, HSE06 single point with band energies (8 atoms, 75 k-points, bands at 2 k-points): 58 s on 16 vCPUs (AMD EPYC).", "Our DFT code, HSE06 single point (8 atoms, 75 k-points): 30 s on 16 vCPUs (AMD EPYC).", "Our DFT code, r²SCAN DFPT permittivity and Born charges with their ground state (8 atoms, 32 k-points): 7.1 min on 4 vCPUs (Intel Xeon 6975P-C).", "Our DFT code, r²SCAN DFPT Γ-point phonons with their ground state (8 atoms, 32 k-points): 16 min on 4 vCPUs (AMD EPYC 9R45).", "pydefect, finite-size charge corrections, 14 runs: 2 to 3 s each on 4 vCPUs (AMD EPYC), summing to 31 s.", "Its runs, timed or not, include those on the perfect crystal, and any on an element, but not those behind its hull of competing phases."]}}